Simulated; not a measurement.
{"title": "The residual resistivity of NiAl (CsCl type) with Pd on sites of Ni, 6.1 for each 100 of all its sites, which is 12% of its Ni sites", "composition, at.%": {"Ni": 43.9, "Al": 50.0, "Pd": 6.1}, "the perfect crystal": "NiAl (CsCl type), Pm-3m (221)", "series": ["The residual resistivity of NiAl (CsCl type) with Pd on sites of Ni", "The residual resistivity of NiAl (CsCl type) with defects, about 6 for each 100 of all the crystal's sites", "The residual resistivity of aluminides with Pd on sites of the other element, about 6 for each 100 of all the crystal's sites"], "method": "The Kubo–Greenwood formula, summed by our own script on the levels and velocities of plane-wave PAW DFT in VASP 6.6.1, in r²SCAN, PBEsol and LDA, all on structures that PBEsol relaxed at 400 eV on 2×2×2 k-points. Each method has one self-consistent run on each cell, on 8 other inequivalent k-points, at 400 eV, with a Gaussian smearing of 0.1 eV and the PBE PAW datasets Al, Ni and Pd. These cells have no spin, since PBEsol, begun with parallel moments, had kept none over 0.15 μB by the end of its relaxation, though its iterations can lose weak ones. A periodic cell conducts perfectly by itself, so each one's conductivity, as a mean over directions, was summed with an added scattering rate η of 0.1 to 0.5 eV (a Lorentzian's half width), and fitted to 1/(ρ + aη) + cη. The result is the cells' mean ρ, and the extrapolation is our own. The atoms are at rest, so it leaves out phonons, as well as grain boundaries, surfaces, spin–orbit coupling and localisation beyond the cell.", "structures found by": "Three supercells of different shapes each had 106 Ni and 106 Al sites. In each, 13 random Ni atoms were replaced by Pd. Each cell was shaken and relaxed on the learned potential PET-MAD, and PBEsol then relaxed its atoms and its cell. The disorder is frozen in, and wasn't annealed. We didn't calculate whether the crystal would hold so much, or would hold it in this form, so a real film may instead have other defects, clusters or a second phase.", "our tests": "We compared about 680 of our results with about 3 defects for each 100 sites, in PBEsol, with the dilute limit by another method and program, which they needn't match exactly. In hosts with ample carriers, about 530 defects with no spin gave a median of 0.99 times that limit, with four fifths between 0.78 and 1.22 times, and all between 0.3 and 2.5. Another 70 weak scatterers, whose limit is under 5 µΩ·cm, gave 0.8 to 2.3 times, and 34 that were run with spin 0.2 to 1.9. In semimetals and other hosts with few carriers, 46 gave 0.1 to 3.3 times. That leaves out the cases that we call unresolved and ten whose guests lay in another place, and no larger amount was compared. The functionals share these errors, so their spread is no bound on them.", "lab check": "This method narrowly passed its lab check on crystals. r²SCAN (or PBEsol, for three with moments) was off by a factor of 1.32 on average, where our limit for passing is 1.35, against the measured residual resistivities of 21 crystals with 2 to 26% of vacancies or solutes. It gave 0.6 to 1.3 times the measured value, but 3.5 times for one nitride whose perfect crystal is unstable. It put in the right order all ten pairs that differ only in amount, and whose measured values differ by over 20%. None had interstitials or exchanged atoms, and none was of NiAl, TiN, Ru, Mo, Rh or Ir.", "doubts": ["The perfect crystal should give zero, but gives 0.31 µΩ·cm in r²SCAN, 0.32 µΩ·cm in PBEsol and 0.29 µΩ·cm in LDA, as the fit can take low transitions between a crystal's own bands for scattering. This value may be too high by about as much."], "the methods' range, as % of their mean": 6, "each element's rough share of the states at the Fermi level within the atoms' spheres, in r²SCAN, %": {"Ni": 83, "Al": 9, "Pd": 8}, "the first cell": {"vectors, Å": [[0.001, -11.56, 5.776], [2.879, -5.774, -11.541], [14.451, 2.893, 2.896]], "atoms, Å": [["Al", 4.32, -10.1, -7.18], ["Al", 4.28, -15.94, -4.29], ["Al", 4.29, -12.95, -4.29], ["Al", 4.29, -12.96, -1.49], ["Al", 4.32, -10.09, -4.33], ["Al", 4.36, -10.13, -1.49], ["Al", 4.34, -10.18, 1.45], ["Al", 4.34, -10.2, 4.35], ["Al", 4.27, -7.27, -7.24], ["Al", 4.29, -7.25, -4.31], ["Al", 4.39, -7.21, -1.51], ["Al", 4.37, -7.17, 1.5], ["Al", 4.36, -7.14, 4.36], ["Al", 4.24, -4.35, -7.29], ["Al", 4.25, -4.34, -4.28], ["Al", 4.38, -4.3, -1.48], ["Al", 4.37, -4.3, 1.5], ["Al", 7.24, -10.09, -7.19], ["Al", 4.3, -12.98, 1.47], ["Al", 4.34, -1.46, -1.43], ["Al", 4.35, -1.47, 1.46], ["Al", 7.26, -15.93, -4.28], ["Al", 7.23, -12.99, -4.32], ["Al", 7.23, -13.0, -1.46], ["Al", 7.21, -10.06, -4.36], ["Al", 7.19, -10.06, -1.42], ["Al", 7.23, -10.1, 1.36], ["Al", 7.24, -10.12, 4.43], ["Al", 7.27, -7.26, -7.24], ["Al", 7.27, -7.25, -4.3], ["Al", 7.23, -7.21, -1.44], ["Al", 7.27, -7.18, 1.42], ["Al", 7.28, -7.18, 4.38], ["Al", 10.16, -13.02, -4.35], ["Al", 7.3, -4.34, -7.28], ["Al", 7.27, -4.38, -4.32], ["Al", 7.2, -4.37, -1.41], ["Al", 7.25, -4.34, 1.45], ["Al", 10.13, -10.09, -7.2], ["Al", 7.2, -12.96, 1.39], ["Al", 7.16, -1.46, -1.37], ["Al", 7.25, -1.47, 1.45], ["Al", 10.14, -7.23, -7.21], ["Al", 7.24, 1.43, 1.46], ["Al", 10.16, -13.04, -1.41], ["Al", 10.17, -10.05, -4.35], ["Al", 10.16, -10.05, -1.4], ["Al", 10.14, -10.06, 1.42], ["Al", 10.15, -10.07, 4.37], ["Al", 10.12, -7.22, -4.32], ["Al", 10.12, -7.21, -1.43], ["Al", 10.11, -7.21, 1.45], ["Al", 10.11, -7.21, 4.34], ["Al", 12.96, -12.95, -4.34], ["Al", 10.13, -4.35, -7.22], ["Al", 10.16, -4.38, -4.37], ["Al", 10.15, -4.37, -1.41], ["Al", 10.11, -4.33, 1.45], ["Al", 10.12, -4.33, 4.34], ["Al", 10.18, -1.44, -4.4], ["Al", 10.19, -1.45, -1.38], ["Al", 10.11, -1.46, 1.45], ["Al", 13.0, -7.23, -7.21], ["Al", 10.08, 1.4, 1.42], ["Al", 12.96, -12.96, -1.39], ["Al", 12.99, -10.09, -4.29], ["Al", 13.0, -10.1, -1.43], ["Al", 12.97, -10.14, 1.42], ["Al", 12.96, -10.14, 4.36], ["Al", 12.99, -7.22, -4.31], ["Al", 12.99, -7.21, -1.43], ["Al", 12.97, -7.17, 1.43], ["Al", 12.92, -7.21, 4.34], ["Al", 12.99, -7.22, 7.25], ["Al", 12.96, -4.39, -7.17], ["Al", 13.0, -4.34, -4.31], ["Al", 12.99, -4.33, -1.45], ["Al", 13.0, -4.33, 1.45], ["Al", 12.96, -4.29, 4.31], ["Al", 15.84, -10.07, -4.26], ["Al", 13.0, -1.44, -4.32], ["Al", 12.99, -1.44, -1.45], ["Al", 12.96, -1.48, 1.41], ["Al", 12.95, -1.48, 4.38], ["Al", 12.99, 1.44, 1.39], ["Al", 15.85, -4.35, -7.12], ["Al", 15.9, -12.97, -1.39], ["Al", 15.87, -10.1, -1.43], ["Al", 15.91, -10.14, 1.41], ["Al", 1.47, -13.04, 1.47], ["Al", 15.86, -7.21, -4.29], ["Al", 15.87, -7.2, -1.43], ["Al", 1.42, -10.1, -1.51], ["Al", 1.49, -10.15, 1.5], ["Al", 1.43, -10.2, 4.36], ["Al", 15.85, -4.33, -4.3], ["Al", 15.87, -4.33, -1.44], ["Al", 1.36, -7.22, -1.51], ["Al", 1.41, -7.16, 1.49], ["Al", 4.32, -12.91, -7.18], ["Al", 15.87, -1.44, -4.32], ["Al", 1.43, -4.34, -4.35], ["Al", 1.42, -4.33, -1.53], ["Al", 1.43, -4.33, 1.54], ["Al", 1.47, -1.43, -1.46], ["Al", 4.35, -7.21, -10.05], ["Ni", 17.28, -8.63, -5.72], ["Ni", 17.31, -2.91, -8.62], ["Ni", 2.87, -14.44, -5.74], ["Ni", 2.88, -14.43, -2.9], ["Ni", 2.86, -11.53, -5.75], ["Ni", 2.84, -11.52, -2.9], ["Ni", 2.89, -11.58, -0.03], ["Ni", 2.9, -11.57, 2.91], ["Ni", 2.83, -8.69, -8.62], ["Ni", 2.86, -8.67, -5.76], ["Ni", 2.87, -8.66, -2.9], ["Ni", 2.9, -8.65, 2.92], ["Ni", 2.83, -5.81, -8.65], ["Ni", 2.85, -5.78, -5.78], ["Ni", 2.87, -5.8, -2.9], ["Ni", 2.91, -5.75, 2.93], ["Ni", 2.87, -2.89, -5.79], ["Ni", 2.88, -2.88, -2.87], ["Ni", 2.89, -2.89, 0.01], ["Ni", 2.9, -0.04, 0.04], ["Ni", 5.76, -14.46, -2.89], ["Ni", 5.77, -11.51, -5.73], ["Ni", 5.79, -11.54, -2.9], ["Ni", 5.77, -11.54, -0.04], ["Ni", 5.8, -11.59, 2.9], ["Ni", 5.78, -8.67, -8.63], ["Ni", 5.76, -8.65, -5.78], ["Ni", 5.79, -8.66, -2.91], ["Ni", 5.76, -8.62, 0.0], ["Ni", 5.79, -8.66, 5.81], ["Ni", 5.79, -5.79, -8.65], ["Ni", 5.8, -5.77, -2.9], ["Ni", 5.78, -5.78, 0.02], ["Ni", 5.83, -5.74, 2.91], ["Ni", 5.79, -2.88, -2.9], ["Ni", 5.78, -2.91, 0.03], ["Ni", 5.83, -2.89, 2.89], ["Ni", 5.78, -0.02, 0.04], ["Ni", 8.7, -14.44, -2.9], ["Ni", 8.7, -11.53, -5.76], ["Ni", 8.7, -11.55, -0.02], ["Ni", 8.69, -8.66, -5.77], ["Ni", 8.69, -8.66, -2.86], ["Ni", 8.68, -8.64, 0.0], ["Ni", 8.68, -8.65, 2.9], ["Ni", 8.7, -8.67, 5.78], ["Ni", 8.71, -5.82, -8.66], ["Ni", 8.69, -5.8, -5.79], ["Ni", 8.69, -5.8, -2.87], ["Ni", 8.69, -5.77, 0.0], ["Ni", 8.68, -5.77, 2.9], ["Ni", 8.69, -2.9, -5.79], ["Ni", 8.68, -2.9, 0.01], ["Ni", 8.69, -2.9, 2.89], ["Ni", 8.68, -0.04, 0.02], ["Ni", 11.56, -14.46, -2.87], ["Ni", 11.57, -11.51, -5.75], ["Ni", 11.57, -11.54, -2.86], ["Ni", 11.55, -11.53, 0.0], ["Ni", 11.56, -11.55, 2.89], ["Ni", 11.58, -8.65, -5.77], ["Ni", 11.56, -8.65, -2.87], ["Ni", 11.58, -8.62, 0.02], ["Ni", 11.54, -8.66, 2.88], ["Ni", 11.54, -8.64, 5.79], ["Ni", 11.55, -5.79, -8.65], ["Ni", 11.57, -5.81, -5.76], ["Ni", 11.56, -5.78, -2.88], ["Ni", 11.56, -5.77, 0.01], ["Ni", 11.54, -5.76, 2.89], ["Ni", 11.54, -5.75, 5.8], ["Ni", 11.59, -2.92, -5.77], ["Ni", 11.56, -2.89, -2.89], ["Ni", 11.56, -2.92, 0.0], ["Ni", 11.54, -2.89, 2.88], ["Ni", 11.55, -0.01, 0.02], ["Ni", 11.54, -0.02, 2.89], ["Ni", 14.43, -11.55, -2.85], ["Ni", 14.43, -11.55, 0.02], ["Ni", 14.44, -11.56, 2.89], ["Ni", 14.42, -8.67, -5.73], ["Ni", 14.42, -8.64, -2.85], ["Ni", 14.42, -8.66, 0.0], ["Ni", 14.42, -8.69, 5.79], ["Ni", 14.42, -5.8, -5.74], ["Ni", 14.42, -5.77, -2.87], ["Ni", 14.41, -5.77, -0.02], ["Ni", 14.43, -5.76, 2.9], ["Ni", 14.41, -2.88, -5.74], ["Ni", 14.43, -2.89, -2.88], ["Ni", 14.42, -2.87, -0.03], ["Ni", 14.43, -2.88, 2.9], ["Ni", 14.43, 0.0, -0.03], ["Pd", 2.89, -8.66, 0.0], ["Pd", 2.88, -5.74, -0.02], ["Pd", 5.76, -14.46, -5.76], ["Pd", 5.81, -8.68, 2.92], ["Pd", 5.76, -5.81, -5.8], ["Pd", 5.75, -2.91, -5.79], ["Pd", 8.71, -11.51, -2.88], ["Pd", 8.68, -11.54, 2.9], ["Pd", 8.69, -2.89, -2.88], ["Pd", 14.41, -14.46, -2.85], ["Pd", 14.44, -8.66, 2.9], ["Pd", 14.44, -5.77, 5.81], ["Pd", 14.44, -0.01, 2.9]]}, "run_times": ["relaxations with the learned potential PET-MAD, and not DFT, 4 runs (212 atoms): 24 to 32 s each on 4 vCPUs (AMD EPYC).", "PBEsol test for moments, in VASP, 4 runs (212 atoms): 1,815 to 2,095 s each on 32 vCPUs (AMD EPYC, Intel Xeon).", "PBEsol relaxation, in VASP, 4 runs (212 atoms): 535 to 2,938 s each on 32 vCPUs (AMD EPYC, Intel Xeon).", "r²SCAN single point with optical matrix elements, in VASP, 6 runs (212 atoms): 2,822 to 4,125 s each on 32 vCPUs (AMD EPYC, Intel Xeon).", "PBEsol single point with optical matrix elements, in VASP, 6 runs (212 atoms): 1,610 to 2,383 s each on 32 vCPUs (AMD EPYC, Intel Xeon).", "LDA single point with optical matrix elements, in VASP, 6 runs (212 atoms): 1,349 to 3,003 s each on 32 vCPUs (AMD EPYC, Intel Xeon)."]}